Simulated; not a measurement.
{"formula": "Pr5Sn3", "space_group": "I4/mcm", "property": "magnetic ground state among collinear orders", "method": {"name": "r²SCAN", "program": "our DFT code", "known_error": "On metals with no moment on V to Ni or in an f shell in our tests, it told rightly whether a magnet has a net moment or is an antiferromagnet in 4 of 7, gave moments to 7 of 18 that have no magnetic order, and made weak magnets' moments several times too large. Its competing phases and elements may have used any of our builds. Put on one zero, their energies agreed within 0.13 meV per atom in nine of ten, but about one magnetic run in fifty ended in another state."}, "notes": ["The moments are spins alone, and a site's is that within a sphere whose radius is about 0.4 of its atom's shortest bond.", "A label such as Pr1 counts that element's sites, in the structure's order.", "The values with spin–orbit coupling rest on a further run, with no atom moved and the spins started along c. All the others leave it out. That run, and the one without it on the same k-points, are VASP's in r²SCAN, since our DFT code can't add it with our PAW files that hold 4f electrons in the core. VASP's hold them there too.", "The polarisation is averaged over about 0.1 eV.", "Pr is calculated as trivalent, with its 4f electrons held in the core, so their moment and levels are left out. Its PAW file is pslibrary's, regenerated with an added f projector that was set by agreement with VASP.", "The ground state's values with spin–orbit coupling are our DFT code's without it, plus the changes that VASP finds in r²SCAN, since our DFT code can't add it with our PAW files that hold 4f electrons in the core.", "r²SCAN can give a metal moments that are too large, or that the real one lacks, and can choose the wrong order."], "caution": "Some of these results are doubtful; see the notes after them.", "values": {"magnetic_order_without_4f_moments": "ferromagnetic", "kind_of_order_is_decided_in_this_method": true, "net_moment_without_4f_moments_μB_per_formula_unit": 3.31, "magnetisation_without_4f_moments_T": 0.15, "site_moments_without_4f_moments_μB": {"Pr1": 0.34, "Pr2": 0.31, "Sn1": -0.04, "Sn2": -0.07}, "spin_polarisation_at_fermi_level_percent_without_4f_moments": 44, "with_spin_orbit": {"sizes_of_spin_moments_without_4f_moments_μB": {"Pr": 0.33}, "net_spin_moment_without_4f_moments_μB_per_formula_unit": 3.47}, "without_it_on_the_same_k_points": {"sizes_of_spin_moments_without_4f_moments_μB": {"Pr": 0.34}, "net_spin_moment_without_4f_moments_μB_per_formula_unit": 3.51}, "list_of_orders": [{"order": "parallel spins", "energy_meV_per_magnetic_atom": 0}, {"order": "parallel spins (0.3 μB on only 4/5 of the Pr)", "energy_meV_per_magnetic_atom": 0.5}, {"order": "parallel spins on Pr1 and Pr2 with the smaller Pr2 opposed (0.2 μB on only 3/5 of the Pr)", "energy_meV_per_magnetic_atom": 18.2}, {"order": "another order (0.3 μB on only 1/5 of the Pr)", "energy_meV_per_magnetic_atom": 18.3}]}, "structure": {"cell": {"a": 12.631, "c": 6.399}, "sites": [["Pr", "4b", 0, 0.5, 0.25], ["Pr", "16k", 0.0826, 0.2154, 0], ["Sn", "4a", 0, 0, 0.25], ["Sn", "8h", 0.1602, 0.6602, 0]], "relaxed_in": "r²SCAN", "starting_structure": "a calculated one from the Materials Project"}, "ground_state": {"method": "r²SCAN", "program": "our DFT code", "energy_above_hull_meV_per_atom": 0}, "notes_on_the_results": {"notes": ["By their coarse meshes of k-points, the list's energies can be several meV off.", "Its only moments lie outside the 4f shells of Pr. The real crystal's order would be set by the 4f moments, which are left out.", "This is the lowest state found from 11 collinear starts. The list's distances and energies, per Pr, are from rougher runs with fewer k-points, on the structure relaxed from parallel spins. With the two compared states relaxed and with the full k-points, the best other state lies 16.4 meV per Pr higher. The list leaves out the state without moments, which lies at +42."]}}